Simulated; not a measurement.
{"formula": "K3Y2PuS6", "space_group": "C2/m", "property": "electric field gradients and quadrupole couplings", "method": {"name": "r²SCAN+rVV10", "program": "dft", "known_error": "In our tests on 74 crystals, none a known magnet or with a U, 83 quadrupole couplings lay typically 10% from the measured ones, but small ones can be far off, and in four salts with nearly degenerate d orbitals Fe's Mössbauer splittings were mostly 1.6 to 3 times too large."}, "notes": ["The gradients are for atoms at rest. Vzz is the tensor's principal value of largest size. A coupling is the size of eQVzz/h, for the isotope's tabulated quadrupole moment Q (Stone, IAEA, INDC(NDS)-0833, 2021). A site's number counts its element's sites in the structure's order.", "Spin–orbit coupling is left out, which can move the gradients at and beside Pu. In our tests it moved some heavy elements' by next to nothing, and Bi's in Bi₂Se₃ by over half.", "The gradients are those of the magnetic state, whose order, uneven filling of the orbitals or slight distortion can give a site a gradient or an asymmetry that the structure's symmetry forbids. Where it makes a site's atoms differ, the largest is given. An NQR line leaves out the hyperfine field of that order, which would split it.", "The remaining notes are on the crystal's structure and ground state.", "A partly filled 5f shell has several states in r²SCAN, and a calculation can end in one that is up to 0.1 eV per atom above the lowest, with another gap and another ranking of the magnetic orders.", "r²SCAN puts the filled 5f levels of plutonium too high and the empty ones too low, so the real gap may be much wider than r²SCAN's.", "With spin–orbit coupling a gap in r²SCAN+rVV10 is usually too narrow, so it needn't be nearer the real one than the gap without.", "r²SCAN+rVV10 can choose the wrong magnetic order, or give one to a crystal that really has none."], "caution": "The crystal's structure or ground state is in some doubt; see the notes after the results.", "values": {"sites": {"K1": {"Vzz_1e21_V_per_m2": -1.77, "asymmetry": 0.04, "Vzz_axis": "at 42° to its shortest bond (to S)", "isotope": "39K", "quadrupole_coupling_size_MHz": 2.58, "highest_NQR_line_MHz": 1.29}, "K2": {"Vzz_1e21_V_per_m2": -1.71, "asymmetry": 0.03, "Vzz_axis": "at 46° to its shortest bond (to S)", "isotope": "39K", "quadrupole_coupling_size_MHz": 2.5, "highest_NQR_line_MHz": 1.25}, "Y": {"Vzz_1e21_V_per_m2": 2.01, "asymmetry": 0.01}, "Pu": {"Vzz_1e21_V_per_m2": null}, "S1": {"Vzz_1e21_V_per_m2": -0.86, "asymmetry": 0.31, "isotope": "33S", "quadrupole_coupling_size_MHz": 1.45, "highest_NQR_line_MHz": 0.736}, "S2": {"Vzz_1e21_V_per_m2": -0.35, "asymmetry": 0.5, "isotope": "33S", "quadrupole_coupling_size_MHz": 0.589, "highest_NQR_line_MHz": 0.306}}}, "structure": {"cell": {"a": 7.053, "b": 12.169, "c": 7.624, "beta": 107.96}, "sites": [["K", "2a", 0, 0, 0], ["K", "4g", 0, 0.3338, 0], ["Y", "4h", 0, 0.1666, 0.5], ["Pu", "2d", 0, 0.5, 0.5], ["S", "4i", 0.2295, 0, 0.7052], ["S", "8j", 0.2378, 0.331, 0.7049]], "relaxed_in": "r²SCAN+rVV10", "starting_structure": "a calculated one from the Alexandria database"}, "ground_state": {"method": "r²SCAN+rVV10", "program": "dft", "energy_above_hull_meV_per_atom": 1, "magnetic_order": "ferromagnetic", "kind_of_order_is_decided_in_this_method": false}, "notes_on_the_results": {"notes": ["In 10²¹ V/m², Vzz comes out as +15.0 (asymmetry 0.38) at Pu. That isn't given as a value, since the f shell may be partly filled, and this calculation can't be relied on for which of its orbitals are filled.", "The remaining notes are on the crystal's structure and ground state.", "The ground state's moments on plutonium are the spins alone, without the orbital moments that spin–orbit coupling brings. The real moments on plutonium, and their order, may be quite different, or they may vanish.", "The magnetic order is undecided, since the lowest states are too close to rank with confidence. The spins lie 7.0 Å or more apart and hardly couple, so they would be paramagnetic at all but the lowest temperatures."]}, "run_times": {"this_property": ["r²SCAN+rVV10 single point with electric field gradients (12 atoms, 180 k-points, spin-polarised): 56 s on 16 vCPUs (Intel Xeon)."]}}